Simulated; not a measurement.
{"formula": "RbLi6TaO6", "space_group": "R-3m", "property": "Bader charges", "method": {"name": "r²SCAN, with Bader's analysis of the density", "program": "our DFT code", "known_error": "In our tests on over 100 crystals, our DFT code's and VASP's mean charges of an element differed by 0.01 e in the median, and by about 0.3 e at most, in perchlorates, where our DFT code's match a calculation with all the electrons."}, "notes": ["A Bader charge is not an oxidation state: in a salt it's usually smaller, and in an alloy it also counts how the atoms share the space.", "Our own script averages the atoms' charges, and gives any maximum of the density on a bond between two like atoms of a non-metal or metalloid to those atoms.", "The values leave out spin–orbit coupling.", "The remaining notes are on the crystal's structure and ground state.", "In a wide-gap oxide of Ti, V, Nb, Ta, Mo or W, the gap in r²SCAN is typically 0 to 15% below the measured edge of absorption, by our tests."], "values": {"mean_charges_e": {"Rb": 0.78, "Li": 0.88, "Ta": 2.99, "O": -1.51}, "mean_basin_volumes_Å3": {"Rb": 21.3, "Li": 2.9, "Ta": 9.1, "O": 15.7}}, "structure": {"cell": {"a": 8.238, "c": 7.244}, "sites": [["Rb", "3a", 0, 0, 0], ["Li", "18g", 0.3433, 0, 0.5], ["Ta", "3b", 0, 0, 0.5], ["O", "18h", 0.1183, 0.8817, 0.652]], "relaxed_in": "r²SCAN", "starting_structure": "a calculated one, made by putting other elements into a structure from the Materials Project or the Crystallography Open Database and relaxing it with the learned potential PET-OMat"}, "ground_state": {"method": "r²SCAN", "program": "our DFT code", "energy_above_hull_meV_per_atom": 0, "magnetic_order": "none"}, "run_times": {"this_property": ["Our DFT code, r²SCAN single point with Bader charges (14 atoms, 7×7×7 k-mesh): 22 s on 4 vCPUs (Intel Xeon)."]}}